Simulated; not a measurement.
{"formula": "Ba3S4I2", "space_group": "C2/c", "property": "point defect", "of": {"defect": "S vacancy", "site": ["S", "8f", 0.2014, 0.2901, 0.4001]}, "method": {"name": "r²SCAN+rVV10 supercell at one k-point, searched from several starting structures in PBEsol, corrected for its size, and set against HSE06's band edges", "program": "VASP 6.6.1, with our DFT code for the band edges and the permittivity, and pydefect 0.10.1 for the correction", "known_error": "Seven anion vacancies' levels were 0.6 eV from measured ones on average; formation energies were 0.5 eV off for Schottky and Frenkel pairs, nearly all in halides, and a like calculation of neutral oxygen vacancies was 0.8 eV off."}, "notes": ["The remaining notes are on the crystal's structure and ground state.", "The gap in r²SCAN+rVV10 is typically 20 to 30% too narrow, by our tests."], "caution": "Some of these results are doubtful; see the notes after them.", "structure": {"cell": {"a": 14.568, "b": 10.126, "c": 8.216, "beta": 101.91}, "sites": [["Ba", "4e", 0, 0.1776, 0.25], ["Ba", "8f", 0.1725, 0.4114, 0.7408], ["S", "8f", 0.0335, 0.4078, 0.9959], ["S", "8f", 0.2014, 0.2901, 0.4001], ["I", "8f", 0.1328, 0.0983, 0.9239]], "relaxed_in": "r²SCAN+rVV10", "starting_structure": "a calculated one from the Open Quantum Materials Database"}, "values": {"host_band_gap_eV": 3.25, "stable_charges": [0], "further_charges_may_be_stable": true, "transition_levels": [], "formation_energy_with_fermi_level_at_valence_band_top_eV": {"0": 0.92}, "formation_energy_with_fermi_level_in_mid_gap_eV": 0.92, "growth_for_these_energies": {"chemical_potentials_from_elements_at_0_K_eV": {"S": -0.19}, "in_equilibrium_with": ["solid BaS from the Materials Project", "solid BaS₃ from the Materials Project"]}}, "ground_state": {"method": "r²SCAN+rVV10", "program": "our DFT code", "energy_above_hull_meV_per_atom": 0, "magnetic_order": "none"}, "notes_on_the_results": {"notes": ["Charges from +2 to −2 were calculated, in a supercell of 54 atoms whose images lie 10.1 Å apart. There, at one mean-value k-point, away from Γ, VASP relaxed nine defect structures with PBEsol, and then, with r²SCAN+rVV10, the best at each charge that the defect held. A relaxation stops, often at its first step in the second functional, once it is predicted to gain under 4 meV more in the first or 8 meV in the second, and that gain is counted. One that runs out of steps may have up to 50 meV left. The size correction (after Kumagai and Oba) uses a static permittivity of 8.4 to 9.7 by axis. Of two sites it is on the one that is lowest at a charge of 0, by 0.11 eV in PBEsol. Its other charges were started only there, and on another site its levels may differ.", "Aligned by the mean electrostatic potential, HSE06's valence-band top lies 0.44 eV below r²SCAN+rVV10's, and its conduction-band bottom 0.33 eV above r²SCAN+rVV10's, whose gap is 2.48 eV with the supercell's settings. These values leave out spin–orbit coupling, which hardly changes the ground state's gap. Unless it is said below, a deep level stays put while those edges move, so its depth changes by that edge's shift.", "At a charge of 0, its nearest S (at first 2.10 Å away) moves about 0.3 Å inwards. At a charge of −2, its nearest S (at first 2.10 Å away) moves about 0.2 Å inwards.", "By these energies the crystal can't form from I₂ at 1000 K and 1 bar (−1.06 eV for I), so the growth that needs the least of that gas is taken, whether or not it is the best.", "The following capture's numbers are only for information, and aren't settled, since the energy of one of its two charges isn't. At a charge of −2 the defect can capture a hole from the valence-band top, which frees 1.78 eV. Its luminescence isn't settled, since with the atoms held the charge of −1 didn't stay on the defect, so these numbers are only for information. The atoms then move, by 7.5 amu^½ Å in mass-weighted distance, and give 0.73 eV to phonons, so the emission peaks at 1.06 eV. Of that relaxation, 0.09 eV is the correction for the cell's size, mostly for the ions' polarisation beyond it. The motion and its forces are only those within the cell. By the forces that set off that motion, the phonons' mean energy is 14 meV, and so the Huang–Rhys factor is 53. That makes the band 0.24 eV wide at half its height in the cold, and 0.46 eV at 300 K. The two states' parabolas cross 0.38 eV up, which is the classical barrier to capture without light. Any error in HSE06's gap passes into these energies. This capture is at the level (−1/−2), 1.78 eV above the valence-band top and 1.47 eV below the conduction-band bottom. That isn't among the levels above, since the state at a charge of −1 misses being stable by 0.21 eV where it comes nearest. In that state, with one unpaired electron and 87% of the atoms' spin on two S, its nearest S (at first 2.10 Å away) moves about 0.25 Å inwards.", "At a charge of −2, but for the move of the conduction-band bottom to HSE06's, electrons are bound hardly more deeply than in the perfect crystal, if at all, and may lie on the host. So that charge isn't counted. A separate search, for the crystal's doping limits, found this defect lower, with a formation energy at the valence-band top of 4.72 eV at a charge of −2, 7.35 eV at −3 and 9.35 eV at −4, though perhaps on another site. So a stable charge or a level may be missing or wrong here. Whether a charge more negative than 0 is stable isn't known, since that turns on an energy that this method can't give.", "These numbers aren't settled, and are only for information. With the Fermi level at the valence-band top, the formation energy came out at 3.13 eV at a charge of −1 and 4.92 eV at −2. Counted from the valence-band top, the runs put the level (0/−2) at 2.00 eV.", "HSE06 often makes so wide a gap too narrow, by a few tenths of an eV or, in the widest, by over 2 eV, so levels may lie further from one edge or both than is given, and one just inside the true gap may be missed. The edges' error also passes into the formation energies of charged states, and of those with a shallow or localised carrier."]}, "run_times": {"this_property": ["Our DFT code, r²SCAN single point (18 atoms, 18 k-points): 14 s on 4 vCPUs (AMD EPYC).", "Our DFT code, r²SCAN single point (18 atoms, 72 k-points): 11 s on 16 vCPUs (AMD EPYC).", "Our DFT code, r²SCAN single point with band energies, 3 runs (18 atoms, 18 k-points): from 10 s (bands at 17 k-points) to 17 s (bands at 68 k-points) on 16 vCPUs (AMD EPYC), summing to 41 s.", "Our DFT code, HSE06 single point with band energies (18 atoms, 18 k-points, bands at 2 k-points): 2.5 min on 32 vCPUs (AMD EPYC).", "Our DFT code, r²SCAN single point with band energies (18 atoms, 36 k-points, bands at 4 k-points): 23 s on 4 vCPUs (AMD EPYC).", "Our DFT code, r²SCAN DFPT Γ-point phonons, permittivity and Born charges with their ground state (18 atoms, 30 k-points, further k-points of its own for the field's response): 71 s on 16 vCPUs (AMD EPYC).", "pydefect, finite-size charge corrections, 11 runs: 2 to 3 s each on 4 vCPUs (AMD EPYC), summing to 24 s.", "Its runs, timed or not, include those on the perfect crystal, and any on an element, but not those behind its hull of competing phases."]}}